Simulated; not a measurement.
{"formula": "Sr5(PO4)3F", "space_group": "P6_3/m", "property": "pair of antisites", "of": {"defect": "F and O on each other's sites", "charge": 0}, "method": {"name": "r²SCAN supercell, relaxed in a fixed cell", "program": "dft", "known_error": "It wasn't checked against measurement; in our tests larger cells changed it by up to 0.52 eV, and may change it by more where the two atoms aren't neighbours or leave their sites."}, "notes": ["Two nearby atoms of unlike elements, from among F and O, were exchanged in a supercell of 126 atoms that repeats every 12.2 Å, and all atoms were relaxed in the fixed cell.", "Only the neutral defect was calculated, though in a crystal with a gap a charged one may cost less.", "An element's sites are numbered in the order in which the structure lists them.", "The remaining notes are on the crystal's structure and ground state.", "The gap in r²SCAN is typically 20 to 30% too narrow, by our tests."], "structure": {"cell": {"a": 9.725, "c": 7.299}, "sites": [["Sr", "4f", "1/3", "2/3", -0.0003], ["Sr", "6h", 0.0143, 0.2545, 0.25], ["P", "6h", 0.4001, 0.3679, 0.25], ["O", "6h", 0.1494, 0.6688, 0.25], ["O", "6h", 0.5362, 0.1197, 0.25], ["O", "12i", 0.0845, 0.3448, 0.5789], ["F", "2a", 0, 0, 0.25]], "relaxed_in": "r²SCAN", "starting_structure": "a measured one from the Crystallography Open Database"}, "values": {"energy_to_exchange_two_nearby_atoms_eV": 3.21}, "ground_state": {"method": "r²SCAN", "program": "dft", "energy_above_hull_meV_per_atom": 0, "magnetic_order": "none"}, "notes_on_the_results": {"notes": ["The cheapest pair is F–O3 (3.28 Å), whose exchange takes 3.21 eV.", "The mean distance to the atoms that were nearest to each site goes from 2.41 to 2.29 Å with O on F's site (3 Sr) and from 1.54 to 1.64 Å with F on O3's site (1 P).", "The crystal's gap in r²SCAN is 6.06 eV, and the swap leaves 6.0 electrons in it, about 1.7 eV above the valence band.", "A learned potential (PET-OMat) gave DFT its first guesses, and found no other low minimum by pushing the atoms around this pair, leaving aside any in which it goes back. Also relaxed: F–O2 (4.74 Å), 0.19 eV higher; F–O2 (5.19 Å), 0.20 eV higher; F–O1 (4.14 Å), 0.33 eV higher. The relaxation kept any symmetry that the pair has, which may be all that stops its atoms from going back."]}, "run_times": {"this_property": ["The learned potential PET-OMat, relaxations of a supercell with an antisite pair (126 atoms, 4 defect positions): 3.3 min on 16 vCPUs (AMD EPYC).", "r²SCAN relaxation in a fixed cell, 5 runs (126 atoms, 4 k-points): from 39 s (5 steps) to 90 s (6 steps) on 16 vCPUs, summing to 4.5 min.", "r²SCAN single point, 10 runs: from 15 s (42 atoms, 81 k-points) to 2.8 min (126 atoms, 3×3×3 k-mesh) on 16 vCPUs, summing to 10 min.", "r²SCAN single point (42 atoms, 12 k-points): 13 s on 4 vCPUs (AMD EPYC).", "Together these used 4.9 vCPU-hours.", "Its runs, timed or not, include those on the perfect crystal."]}}